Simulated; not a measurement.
{"formula": "CuInTe2", "space_group": "I-42d", "property": "sound speeds, the Debye temperature, and rough estimates of the thermal conductivity", "method": {"name": "Christoffel's equation for sound, starting from the crystal as relaxed in SCAN", "program": "VASP 6.6.1", "run_in": "SCAN", "by_quantity": ["Debye temperature, longitudinal speed of sound, transverse speed of sound: SCAN, from the elastic constants"], "in_general": "The elastic constants, from strained cells in the ground state's own method, give the speeds and the Debye temperature. Cahill's model gives the conductivity of a glass, and Slack's formula a rough one for the crystal, with no scattering calculated and the anharmonicity guessed from Poisson's ratio. In our test on 51 measured crystals, with r²SCAN's elastic constants, Slack's was typically off by a factor of 2.6, either way. The ground state's own program gives the stresses. Our own scripts fit the elastic constants to them, and apply the published formulas."}, "values": {"longitudinal_sound_speed_of_a_polycrystal_in_km/s": 3.61, "shear_sound_speed_of_a_polycrystal_in_km/s": 1.92, "Debye_mean_of_the_sound_speeds_in_km/s": 2.12, "highest_sound_speed_in_any_direction_in_km/s": 3.85, "lowest_sound_speed_in_any_direction_in_km/s": 1.52, "acoustic_impedance_of_a_polycrystal_in_MRayl": 21.8, "Debye_temperature_from_the_elastic_constants_in_K": 204, "least_lattice_thermal_conductivity_at_300_K_by_Cahill's_model_in_W/(m_K)": 0.42, "lattice_thermal_conductivity_at_300_K_by_Slack's_formula_in_W/(m_K)": 2.3}, "structure": {"cell": {"a": 6.209, "c": 12.382}, "sites": [["Cu", "4a", 0, 0, 0], ["In", "4b", 0, 0, 0.5], ["Te", "8d", 0.2136, 0.25, 0.125]], "relaxed_in": "SCAN", "starting_structure": "a measured one from the Crystallography Open Database"}, "notes_on_the_results": {"notes": ["Sound, from the elastic constants by VASP's SCAN: in a polycrystal 3.61 km/s lengthwise and 1.92 in shear, from a bulk modulus of 49.1 GPa, a shear modulus of 22.2 GPa and a density of 6.03 g/cm³. Its acoustic impedance is 21.8 MRayl.", "The three waves' speeds in km/s are 3.36, 2.26 and 2.24 along a; 3.33, 2.24 and 2.24 along c. Over all directions they range from 1.52 to 3.85.", "Debye temperature: 204 K, from a mean speed of 2.12 km/s, which is over the single crystal's directions and weights the slowest waves most.", "Cahill's model gives 0.42 W/(m K) at 300 K for the conductivity that its lattice would have as a glass, which is roughly the least that it could have.", "Slack's formula gives 2.3 W/(m K) at 300 K, for 8 atoms in the primitive cell and a Grüneisen parameter of 1.79, which is only guessed from Poisson's ratio, 0.30. No scattering of phonons was calculated."]}, "run_times": {"this_calculation": ["The learned potential PET-OMat, finite-difference Hessian to precondition DFT's relaxation, 4 runs (8 atoms): 9 to 11 s each on 4 vCPUs (AMD EPYC), summing to 39 s.", "VASP, SCAN relaxation in a fixed cell for the elastic constants, 4 runs (8 atoms, 11×11×11 k-mesh): from 21 min (3 steps) to 50 min (5 steps) on 32 vCPUs, summing to 2.3 h.", "Together these used 72 vCPU-hours."]}}